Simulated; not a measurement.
{"formula": "YSc2As3", "space_group": "P-3m1", "property": "orbital make-up of the electronic states", "method": {"name": "r²SCAN, with Löwdin's projections of the states", "program": "our DFT code", "known_error": "In our tests on 61 crystals, our DFT code and VASP agreed within 0.05 eV on a centre and 1 point on a share nine times in ten, but another choice of orbitals often changes a share by 10 to 60% of itself, and typically moves a centre by 0.1 eV, or by 0.3 for an early metal's d and 0.7 for a metal's p."}, "notes": ["Our DFT code projects the states on free atoms' orbitals, made orthogonal by Löwdin's method, and our own script averages over energy, so counts and shares are approximate.", "A shell's centre is the mean energy of the middle 80% of its filled states, over all its element's atoms, and its marks are the means around their 10% and 90% points. Its count includes its share of the bonds, so a formally empty shell has one too.", "Energies are from the Fermi level, and states are counted down to −17 eV. A shell may have gaps between its marks, so its centre is a mean and needn't be a level. Weight in a distant band can pull a mark far out, and the centre too.", "Densities of states are of both spins, and are converged to about 5%, except beside narrow peaks and in dips. Those at the Fermi level are averaged over about 0.1 eV, so beside a steep edge they take in its tail.", "The rest of the states lies in shells that aren't named, such as most elements' outer s, or in no orbital, as between the atoms. Most metals' empty p shells aren't projected on, so their neighbours' counts and shares take in part of that weight.", "The d shells of Y and Sc are wide enough to take in part of the neighbours' states, so their weight in the filled states and at the Fermi level can be too high."], "values": {"filled_shells": {"Y 4d": {"electrons_per_atom": 2.0, "centre_eV": null, "lower_mark_eV": null, "upper_mark_eV": -1.3}, "Sc 3d": {"electrons_per_atom": 1.7, "centre_eV": null, "lower_mark_eV": null, "upper_mark_eV": -1.2}, "As 4s": {"electrons_per_atom": 1.6, "centre_eV": -10.57, "lower_mark_eV": -11.2, "upper_mark_eV": -9.8}, "As 4p": {"electrons_per_atom": 4.0, "centre_eV": -2.5, "lower_mark_eV": -4.0, "upper_mark_eV": -1.3}}, "states_at_the_fermi_level_per_eV_per_atom": 0.099, "mean_states_per_eV_per_atom_in_ranges_from_the_fermi_level": {"−1.5 to 0 eV": 0.31, "−0.3 to 0 eV": 0.089, "0 to 0.3 eV": 0.11, "0 to 1.5 eV": 0.26}, "shares_at_the_fermi_level_percent": {"Sc 3d": 39, "As 4p": 38, "Y 4d": 20, "the rest": 3}, "states_at_the_fermi_level_per_eV_per_atom_of_its_element": {"Y 4d": 0.12, "Sc 3d": 0.12, "As 4s": 0.0, "As 4p": 0.075}}, "structure": {"cell": {"a": 3.958, "c": 9.682}, "sites": [["Y", "1a", 0, 0, 0], ["Sc", "2d", "1/3", "2/3", 0.3393], ["As", "1b", 0, 0, 0.5], ["As", "2d", "1/3", "2/3", 0.82]], "relaxed_in": "r²SCAN", "starting_structure": "a calculated one from the Open Quantum Materials Database"}, "ground_state": {"method": "r²SCAN", "program": "our DFT code", "energy_above_hull_meV_per_atom": 16, "magnetic_order": "none"}, "notes_on_the_results": {"notes": ["Part of Y 4d lies far down, among the s bands, which pull its lower mark down to −9.5 eV, and can pull its centre too, which comes out at −3.06 eV, so neither is given as a value.", "Part of Sc 3d lies far down, among the s bands, which pull its lower mark down to −7.2 eV, and can pull its centre too, which comes out at −2.38 eV, so neither is given as a value.", "Within 1.5 eV of the Fermi level the density of states, per eV and atom and averaged over about 0.1 eV, is highest (0.85) at the lower end of that range. Within 1.5 eV of the Fermi level it is lowest (0.087) at −0.25 eV."]}, "run_times": {"this_property": ["Our DFT code, r²SCAN single point with density of states (6 atoms, 400 k-points, 2,527-point k-mesh for the density of states): 11 s on 16 vCPUs (AMD EPYC)."]}}